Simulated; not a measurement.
{"formula": "NiTi3S6", "space_group": "R-3", "property": "magnetic ground state among collinear orders", "method": {"name": "r²SCAN", "program": "dft", "known_error": "On metals of V to Ni other than oxides and halides in our tests, it told rightly whether a magnet has a net moment or is an antiferromagnet in 82 of 96, made strong magnets' net moments 14% too large on average, and gave moments to 13 of 22 that have no magnetic order."}, "notes": ["The moments are spins alone, and a site's is that within a sphere whose radius is about 0.4 of its atom's shortest bond.", "A label such as Ti1 counts that element's sites, in the structure's order.", "Moments that are too large can reverse the polarisation's sign, as they do in iron.", "In our tests r²SCAN made most magnetic metals' net moments too large, a few by over half. A weak moment can be several times too large, and even a large one may not be real.", "Without a U, r²SCAN can turn an insulating sulfide or selenide with moments into a metal, as r²SCAN did GaV₄S₈ in our tests, though most such metals had no gap in HSE06 either."], "caution": "Some of these results are doubtful; see the notes after them.", "values": {"magnetic_order": "ferrimagnetic", "kind_of_order_is_decided_in_this_method": true, "net_moment_μB_per_formula_unit": 0.28, "magnetisation_T": 0.019, "site_moments_μB": {"Ni": 0.94, "Ti1": -0.31, "Ti2": -0.2, "S": 0.05}, "spin_polarisation_at_fermi_level_percent": -57, "list_of_orders": [{"order": "parallel spins on Ni with Ti1 opposed", "energy_meV_per_magnetic_atom": 0}, {"order": "spins opposed in 2/3 of the Ni–Ni pairs at 5.90 Å and 2/3 at 6.64 Å", "energy_meV_per_magnetic_atom": 14.6}, {"order": "spins opposed in 1/3 of the Ni–Ni pairs at 5.90 Å and 1/6 at 6.64 Å", "energy_meV_per_magnetic_atom": 26}, {"order": "spins opposed in 2/3 of the Ni–Ni pairs at 5.90 Å and 1/3 at 6.64 Å", "energy_meV_per_magnetic_atom": 42}]}, "structure": {"cell": {"a": 5.902, "c": 17.081}, "sites": [["Ni", "3a", 0, 0, 0], ["Ti", "3b", 0, 0, 0.5], ["Ti", "6c", 0, 0, 0.1714], ["S", "18f", 0.003, 0.3295, 0.0826]], "relaxed_in": "r²SCAN", "starting_structure": "a measured one from the Crystallography Open Database"}, "ground_state": {"method": "r²SCAN", "program": "dft", "energy_above_hull_meV_per_atom": 0}, "notes_on_the_results": {"notes": ["By their coarse meshes of k-points, the list's energies can be several meV off.", "The polarisation is averaged over about 0.1 eV, and is negative since it favours the minority spin.", "This is the lowest state found from nine collinear starts. The list's distances and energies, per Ni, are from rougher runs with fewer k-points, on the structure relaxed from parallel spins. With the two compared states relaxed and with the full k-points, the best other state whose large spins aren't parallel lies 13.7 meV per Ni higher. The list leaves out further states, from +53 up."]}}